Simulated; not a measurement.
{"formula": "SrGe(PO4)2", "space_group": "C2/m", "property": "phonon spectrum", "method": {"name": "harmonic phonons by finite displacements in r²SCAN", "program": "Our DFT code for the forces and phonopy 4.13 for the interpolation, with our own scripts for the force constants and sums", "known_error": "In our tests of r²SCAN, 11 of 136 crystals with a measured structure had an imaginary mode, and in 7 crystals whose lowest mode was at 20i to 73i cm⁻¹, VASP's lay within 9 cm⁻¹ of it."}, "notes": ["The force constants are from frozen waves at 6 distinct wavevectors, on a superlattice that is at least 9 Å across.", "The LO–TO splitting is from Born charges and ε∞ found by perturbation theory in our DFT code with r²SCAN.", "The optical frequencies at Γ are without the shift of the longitudinal modes.", "The zone's boundary is listed only where a wave doubles the cell.", "The dispersion's lines are in the reciprocal axes of the conventional cell, and run from Γ up to the wave that doubles the primitive cell. A point with * is interpolated, which is least sure for the lowest branches, and can make a real mode imaginary. At ζ = 0 the longitudinal modes have their shift for that direction. On a superlattice under 10 Å across, a low mode with * can be off by half or more, as one was in our test of HfVGe.", "A negative frequency is an imaginary one.", "Wavevectors q are in the reciprocal axes of the conventional cell.", "The remaining notes are on the crystal's structure and ground state.", "A measured crystal that otherwise matches it is reported with a distortion to a lower symmetry, which the calculated one lacks.", "The gap in r²SCAN is typically 20 to 30% too narrow, by our tests."], "caution": "Some of these results are doubtful; see the notes after them.", "values": {"has_imaginary_modes": true, "most_imaginary_frequency_cm-1": -47, "most_imaginary_at": "q = (1, 0, 1/2)", "highest_frequency_cm-1": 1227, "optical_frequencies_at_gamma_cm-1": [58, 96, 129, 164, 174, 194, 218, 232, 233, 263, 299, 304, 314, 397, 420, 446, 454, 486, 506, 538, 544, 567, 581, 673, 674, 928, 959, 982, 989, 1049, 1071, 1133, 1208], "highest_longitudinal_frequency_at_gamma_cm-1": 1227, "frequencies_at_zone_boundary_cm-1": {"q = (1, 0, 1/2)": [-47, 112, 118, 133, 148, 154, 155, 179, 213, 215, 247, 286, 288, 293, 320, 330, 337, 384, 432, 445, 484, 524, 545, 564, 569, 590, 652, 703, 934, 966, 1001, 1013, 1073, 1150, 1151, 1176], "q = (0, 0, 1/2)": [-31, 63, 73, 78, 108, 119, 154, 173, 197, 205, 232, 247, 271, 297, 307, 324, 391, 427, 453, 473, 487, 505, 542, 543, 567, 582, 673, 705, 927, 960, 980, 993, 1049, 1071, 1208, 1224], "q = (1/2, 1/2, 0)": [32, 76, 105, 137, 157, 158, 171, 196, 230, 260, 265, 278, 304, 305, 322, 323, 349, 393, 409, 448, 495, 501, 536, 563, 586, 599, 659, 682, 951, 973, 1006, 1009, 1069, 1120, 1158, 1185], "q = (1, 0, 0)": [48, 78, 106, 125, 134, 157, 170, 185, 208, 217, 244, 285, 289, 298, 322, 337, 343, 379, 443, 447, 467, 523, 544, 561, 569, 591, 664, 696, 934, 965, 1001, 1013, 1081, 1127, 1162, 1185], "q = (1/2, 1/2, 1/2)": [78, 81, 92, 137, 145, 173, 188, 195, 214, 242, 262, 280, 306, 308, 320, 322, 350, 393, 410, 449, 497, 501, 536, 561, 574, 608, 665, 680, 953, 970, 1008, 1013, 1073, 1106, 1156, 1190]}, "dispersion_cm-1": {"(ζ, 0, 0)": {"ζ = 0": [0, 0, 0, 58, 109, 129, 164, 176, 194, 218, 233, 244, 263, 299, 304, 360, 397, 421, 454, 461, 486, 506, 544, 567, 570, 581, 674, 675, 928, 959, 982, 1009, 1049, 1122, 1185, 1208], "ζ = 1/2*": [43, 66, 90, 98, 117, 125, 172, 178, 192, 220, 247, 264, 274, 295, 320, 344, 374, 384, 437, 465, 483, 518, 542, 558, 568, 591, 667, 690, 929, 964, 1000, 1009, 1059, 1125, 1175, 1196], "ζ = 1": [48, 78, 106, 125, 134, 157, 170, 185, 208, 217, 244, 285, 289, 298, 322, 337, 343, 379, 443, 447, 467, 523, 544, 561, 569, 591, 664, 696, 934, 965, 1001, 1013, 1081, 1127, 1162, 1185]}, "(0, ζ, 0)": {"ζ = 0": [0, 0, 0, 88, 96, 129, 168, 174, 194, 218, 232, 233, 265, 304, 314, 397, 403, 420, 446, 454, 494, 506, 538, 544, 567, 585, 673, 674, 928, 982, 989, 1049, 1071, 1107, 1133, 1208], "ζ = 1/2*": [25, 80, 113, 141, 152, 170, 199, 211, 221, 225, 263, 278, 281, 314, 320, 329, 371, 391, 426, 430, 487, 504, 524, 568, 592, 594, 664, 677, 965, 966, 1007, 1028, 1059, 1121, 1145, 1186], "ζ = 1": [48, 78, 106, 125, 134, 157, 170, 185, 208, 217, 244, 285, 289, 298, 322, 337, 343, 379, 443, 447, 467, 523, 544, 561, 569, 591, 664, 696, 934, 965, 1001, 1013, 1081, 1127, 1162, 1185]}, "(0, 0, ζ)": {"ζ = 0": [0, 0, 0, 58, 96, 129, 164, 194, 213, 218, 233, 235, 263, 299, 304, 323, 397, 422, 454, 472, 486, 506, 541, 544, 567, 581, 674, 705, 928, 959, 982, 992, 1049, 1072, 1208, 1224], "ζ = 1/4*": [26, 38, 50, 66, 91, 128, 167, 178, 207, 210, 231, 243, 268, 298, 305, 323, 394, 425, 453, 472, 486, 506, 542, 544, 567, 581, 673, 705, 928, 959, 981, 992, 1049, 1071, 1208, 1224], "ζ = 1/2": [-31, 63, 73, 78, 108, 119, 154, 173, 197, 205, 232, 247, 271, 297, 307, 324, 391, 427, 453, 473, 487, 505, 542, 543, 567, 582, 673, 705, 927, 960, 980, 993, 1049, 1071, 1208, 1224]}}, "density_of_states": {"bin_width_cm-1": 100, "percent_of_modes": [7, 15, 15, 13, 9, 13, 6, 0, 0, 6, 8, 7, 1], "percent_imaginary": 0.2}, "mean_frequency_cm-1": null, "zero_point_energy_meV_per_atom": null, "vibrational_entropy_J_per_K_mol_atoms": null, "isochoric_heat_capacity_J_per_K_mol_atoms": null}, "structure": {"cell": {"a": 7.851, "b": 5.091, "c": 7.35, "beta": 94.3}, "sites": [["Sr", "2a", 0, 0, 0], ["Ge", "2c", 0, 0, 0.5], ["P", "4i", 0.368, 0, 0.7067], ["O", "4i", 0.2318, 0, 0.5476], ["O", "4i", 0.3088, 0, 0.8971], ["O", "8j", 0.0183, 0.252, 0.3131]], "relaxed_in": "r²SCAN", "starting_structure": "a calculated one from the Materials Project"}, "ground_state": {"method": "r²SCAN", "program": "our DFT code", "energy_above_hull_meV_per_atom": 0, "magnetic_order": "none"}, "notes_on_the_results": {"notes": ["There are imaginary modes at 2 of the 6 wavevectors that were calculated. The lowest calculated mode is 47i cm⁻¹ at q = (1, 0, 1/2). It has 66% of its kinetic energy on Sr and 33% on O, and moves the atoms mostly along b. Sr moves furthest. So the crystal would distort at 0 K, unless zero-point motion prevents it. Heat can make such a structure stable, which harmonic phonons can't show.", "The sums over the modes don't count as values, since they need every mode to be real. With every imaginary mode, which is 0.2% of all, taken as a real one of the same size, the sums over the zone give a mean frequency of 498 cm⁻¹, a zero-point energy of 92.5 meV per atom, and at 298 K an entropy of 16.4 and a heat capacity of 16.1 J/(K·mol of atoms). The lowest gap in the spectrum runs from 608 to 652 cm⁻¹."]}, "run_times": {"this_property": ["Our DFT code, r²SCAN single point, 101 runs: from 12 s (12 atoms, 72 k-points) to 32 s (24 atoms, 36 k-points) on 4 vCPUs (AMD EPYC), summing to 38 min.", "Our DFT code, r²SCAN DFPT permittivity and Born charges with their ground state (12 atoms, 64 k-points, further k-points of its own for the field's response): 12 s on 16 vCPUs (AMD EPYC).", "phonopy, phonon spectrum and thermal properties from given force constants (12 atoms): 4 s on 4 vCPUs (AMD EPYC).", "phonopy, phonon density of states from given force constants (12 atoms): 3 s on 4 vCPUs (AMD EPYC).", "phonopy, phonon dispersion from given force constants (12 atoms): 2 s on 4 vCPUs (AMD EPYC).", "Together these used 2.6 vCPU-hours."]}}